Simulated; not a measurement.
{"formula": "(H3O)2KAlF6", "space_group": "Pa-3", "property": "lattice thermal conductivity", "of": {"temperature_K": 300}, "method": {"name": "the phonons' Boltzmann equation with three-phonon, four-phonon and isotope scattering, and wave-like tunnelling between branches, on forces from r²SCAN", "program": "The DFT code, and phono3py 4.13, with our own scripts for the force constants, the four-phonon rates and the isotopes' scattering", "known_error": "In our test of r²SCAN near 300 K on 44 crystals that are bonded in three dimensions, it lay typically 13% above single crystals' measured values and 50% above polycrystals', and one in ten was off by a factor of 2. None of those was a metal or a magnet, or held hydrogen. Our first tests had four-phonon rates from the quartic constants alone. With this record's method, on r²SCAN's or r²SCAN+rVV10's forces from the DFT code, 68 crystals' conductivities near 300 K lay a median of 12% above their measured values, and missed them by a factor of 1.3 on average. Most of those have no molecular ion."}, "notes": ["The conductivity is a mean over directions, for the perfect lattice as it is at 0 K, whether or not that survives to this temperature.", "The force constants were fitted to the forces in 22 randomly displaced supercells, with Born charges found by perturbation theory with r²SCAN.", "The strongest bonds set the cubic forces' share, which says little of a loosely held atom.", "The carriers' medians are weighted by the heat that each mode carries, and that of the free path needn't be the product of the other two. These medians follow whichever modes still carry the heat, so more scattering can raise them.", "Branches are counted from the lowest at each wavevector.", "The phonons' mesh has 125 wavevectors, and a listed mode's share of the heat is that of all its equivalent wavevectors together. The modes nearest Γ also stand for the longer waves that the mesh misses, so their shares, and those of the lowest frequencies, depend on the mesh.", "Tunnelling between branches is in the conductivity, and is left out of the shares of the heat and of the medians.", "Hydrogen's zero-point motion is large, and its effect on the force constants is left out. In our test, r²SCAN gave LiH 1.5 times its measured conductivity, and NaH 3 times a pressed pellet's.", "Wavevectors q are in the reciprocal axes of the conventional cell.", "The remaining notes are on the crystal's structure and ground state.", "The gap in r²SCAN is typically 20 to 30% too narrow, by our tests."], "values": {"conductivity_W_per_m_K": 1.8, "isotopically_pure_conductivity_W_per_m_K": 1.8, "conductivity_in_100_nm_grains_W_per_m_K": 1.6, "frequency_below_which_heat_is_carried_in_100_nm_grains_cm-1": {"50%": 48, "90%": 222}, "percent_of_heat_by_the_lowest_three_branches_in_100_nm_grains": 69, "lattice_thermal_diffusivity_mm2_per_s": 0.79, "isochoric_heat_capacity_MJ_per_m3_K": 2.34, "heat_carriers": {"median_free_path_nm": 15, "median_speed_km_per_s": 2.5, "median_lifetime_ps": 5.5, "percent_of_heat_capacity_that_carries_half_the_heat": 0.58}, "frequency_below_which_heat_is_carried_cm-1": {"50%": 44, "90%": 176}, "percent_of_heat_by_frequency_cm-1": {"0 to 50": 60, "50 to 100": 25, "100 to 150": 4, "150 to 200": 1, "200 to 250": 3, "250 to 300": 1, "300 to 350": 1, "over 350": 5}, "percent_of_heat_by_branch": {"1": 31, "2": 26, "3": 18, "4": 3, "5": 0, "6": 1, "7 to 192": 22}, "modes_that_carry_the_most_heat": [{"branch": 1, "at": "q = (1/5, 0, 0)", "equivalent_wavevectors": 6, "frequency_cm-1": 20, "speed_km_per_s": 2.5, "lifetime_ps": 27, "percent_of_heat": 9.1}, {"branch": 2, "at": "q = (1/5, 0, 0)", "equivalent_wavevectors": 6, "frequency_cm-1": 21, "speed_km_per_s": 2.6, "lifetime_ps": 25, "percent_of_heat": 9.0}, {"branch": 1, "at": "q = (1/5, 1/5, 0)", "equivalent_wavevectors": 12, "frequency_cm-1": 28, "speed_km_per_s": 2.5, "lifetime_ps": 14, "percent_of_heat": 8.1}, {"branch": 3, "at": "q = (1/5, 0, 0)", "equivalent_wavevectors": 6, "frequency_cm-1": 38, "speed_km_per_s": 4.7, "lifetime_ps": 6.6, "percent_of_heat": 7.5}, {"branch": 3, "at": "q = (1/5, 1/5, 0)", "equivalent_wavevectors": 12, "frequency_cm-1": 52, "speed_km_per_s": 4.1, "lifetime_ps": 4.6, "percent_of_heat": 6.9}, {"branch": 2, "at": "q = (1/5, 1/5, 0)", "equivalent_wavevectors": 12, "frequency_cm-1": 30, "speed_km_per_s": 2.7, "lifetime_ps": 6.5, "percent_of_heat": 4.3}, {"branch": 1, "at": "q = (2/5, 1/5, 1/5)", "equivalent_wavevectors": 24, "frequency_cm-1": 48, "speed_km_per_s": 2.1, "lifetime_ps": 4.7, "percent_of_heat": 2.8}, {"branch": 2, "at": "q = (2/5, 1/5, 1/5)", "equivalent_wavevectors": 24, "frequency_cm-1": 50, "speed_km_per_s": 2.3, "lifetime_ps": 3.8, "percent_of_heat": 2.6}], "heat_capacity_weighted_anharmonic_linewidth_percent_of_frequency": 3.6, "cubic_forces_at_classical_thermal_displacements_percent_of_harmonic": 23, "four_phonon_percent_of_heat_carrying_phonons_scattering": 11, "tunnelling_percent_of_conductivity": 41}, "structure": {"cell": {"a": 8.602}, "sites": [["K", "4a", 0, 0, 0], ["Al", "4b", 0.5, 0.5, 0.5], ["O", "8c", 0.1934, 0.1934, 0.1934], ["H", "24d", 0.1375, 0.2017, 0.6993], ["F", "24d", 0.0491, 0.0606, 0.6959]], "relaxed_in": "r²SCAN", "starting_structure": "a measured one from the Crystallography Open Database"}, "ground_state": {"method": "r²SCAN", "program": "dft", "energy_above_hull_meV_per_atom": 0, "magnetic_order": "none"}, "notes_on_the_results": {"notes": ["The isotopes' scattering is by Tamura's formula, with each atom's density of modes from our own sum over 5,208 wavevectors, in place of phono3py's widths.", "The four-phonon rates are our own sum of the golden rule. Beside the quartic constants, their amplitude has the cubic ones in second order, which cancel much of the quartic term where stiff bonds swing.", "Resonances, which the three-phonon rates already count, are subtracted from the four-phonon ones, and a rate that then falls below zero is set to zero.", "The conductivity may not be converged, since the mesh of phonons has only 125 wavevectors.", "The conductivity would be 8% higher without four-phonon scattering, and unchanged in the relaxation-time approximation.", "Our own correction for the longest sound waves, which phono3py's mesh samples poorly, gives 11% of the conductivity.", "The grains' walls are taken to scatter every phonon. The conductivity in grains includes 0.75 W/(m K) of tunnelling, which was calculated again with the walls' scattering added to the modes' widths.", "Tunnelling isn't calculated again for the mean values without four-phonon scattering and with one isotope of each element, but is held at 0.75 W/(m K).", "By the fitted force constants, the lowest optical mode at Γ is 57 cm⁻¹, with 46% of its kinetic energy on F, 25% on K, 15% on O and 10% on Al; and the lowest mode of the waves that double the cell, at X, is 47 cm⁻¹, moving the atoms mostly across the wavevector, with 51% of its kinetic energy on F, 19% on K, 15% on O and 12% on Al. A mode can be low because its atoms are heavy, so these shares needn't show which atom is held most loosely.", "A separate calculation of its harmonic spectrum, by frozen waves, found no imaginary mode at its own wavevectors."]}, "run_times": {"this_property": ["Drawing of randomly displaced supercells: 6 s on 4 vCPUs (AMD EPYC).", "r²SCAN single point, 26 runs: from 12 s (192 atoms, 2 k-points) to 49 s (320 atoms, 4 k-points) on 16 vCPUs (AMD EPYC), summing to 9.1 min.", "r²SCAN DFPT permittivity and Born charges with their ground state (64 atoms, 3×3×3 k-mesh, further k-points of its own for the field's response): 25 s on 16 vCPUs (AMD EPYC).", "phono3py and our own script, phonon Boltzmann transport with three-phonon scattering and randomly sampled four-phonon processes, after a fit of force constants to given forces (64 atoms, 125 three-phonon q-points): 36 min on 16 vCPUs (AMD EPYC).", "Together these used 12 vCPU-hours."]}}